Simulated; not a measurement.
{"formula": "Ba4Ta2O9", "space_group": "P6_3/m", "property": "point defect", "of": {"defect": "O vacancy", "site_is_one_of": [["O", "6h", 0.4738, 0.046, 0.25], ["O", "12i", 0.1089, 0.3562, 0.6084]]}, "method": {"name": "DD-RSH-CAM supercell at one k-point, with the atoms held where r²SCAN left them after a search in PBEsol, and corrected for its size", "program": "VASP 6.6.1, with our DFT code for the band gap and the permittivities, and pydefect 0.10.1 for the correction", "known_error": "Seven anion vacancies' levels were 0.2 eV from measured ones on average."}, "notes": ["Charges from +2 to −2 were calculated, in a supercell of 90 atoms whose images lie 10.6 Å apart. There, at one mean-value k-point, away from Γ, VASP relaxed twelve defect structures with PBEsol, and then, with r²SCAN, the best at each charge that the defect held. A relaxation stops, often at its first step in the second functional, once it is predicted to gain under 4 meV more in the first or 8 meV in the second, and that gain is counted. One that runs out of steps may have up to 50 meV left. The size correction (after Kumagai and Oba) uses a static permittivity of 13.6 to 18.7 by axis.", "The remaining notes are on the crystal's structure and ground state.", "In a wide-gap oxide of Ti, V, Nb, Ta, Mo or W, the gap in r²SCAN is typically 0 to 15% below the measured edge of absorption, by our tests."], "caution": "Some of these results are doubtful; see the notes after them.", "values": {"host_band_gap_eV": 7.13, "stable_charges": [2, 1, 0, -1], "further_charges_may_be_stable": true, "transition_levels": [{"charges": "+2/+1", "above_valence_band_eV": 4.3, "below_conduction_band_eV": 2.83}, {"charges": "+1/0", "above_valence_band_eV": 4.94, "below_conduction_band_eV": 2.19}, {"charges": "0/-1", "above_valence_band_eV": 6.53, "below_conduction_band_eV": 0.6}]}, "structure": {"cell": {"a": 6.095, "c": 16.528}, "sites": [["Ba", "2a", 0, 0, 0.25], ["Ba", "2b", 0, 0, 0], ["Ba", "4f", "1/3", "2/3", 0.1336], ["Ta", "4f", "1/3", "2/3", 0.6596], ["O", "6h", 0.4738, 0.046, 0.25], ["O", "12i", 0.1089, 0.3562, 0.6084]], "relaxed_in": "r²SCAN", "starting_structure": "a calculated one from the Materials Project"}, "ground_state": {"method": "r²SCAN", "program": "our DFT code", "energy_above_hull_meV_per_atom": 0, "magnetic_order": "none"}, "notes_on_the_results": {"notes": ["From another starting structure this defect rearranged the whole cell, so a lower form exists, its energies are upper limits, and its levels may be wrong.", "VASP then ran DD-RSH-CAM on five of the defect's structures and on the perfect cell, with the atoms held. Those are the states that were stable in r²SCAN or might become so, and the hybrid hasn't tested any other charge. The valence-band top is the perfect cell's highest level, moved by r²SCAN's step from its k-point to the true top, and the gap of 7.1 eV is DD-RSH-CAM's by our DFT code. These values leave out spin–orbit coupling, which hardly changes the ground state's gap. DD-RSH-CAM's share of exact exchange falls from 100% at short range to 28% at long range, which is the inverse of the crystal's electronic permittivity, and is half way between at 0.4 Å. Where a band edge is made of d levels whose shell isn't full, DD-RSH-CAM's gap can be far too wide: by 1 to 3 eV in the monoxides from MnO to NiO (Liu et al., 2020, J. Phys.: Condens. Matter 32, 015502). In our tests it is 0.7 eV too wide in TiO₂, whose shell is empty, and in LiCoO₂, whose cobalt has no moment, it is 6.5 eV where HSE06 gives 4.2.", "A charge of −2 isn't counted, since its last carriers may belong to the host, and stay near the defect only in so small a cell. But it may be a real state of the defect.", "As the Fermi level rises through the gap, the defect's charge seems to go from +2 to +1, then 0, then −1, then −2. (+2/+1) lies 4.30 eV above the valence-band top and 2.83 eV below the conduction-band bottom. (+1/0) lies 4.94 eV above the valence-band top and 2.19 eV below the conduction-band bottom. (0/−1) lies 6.53 eV above the valence-band top and 0.60 eV below the conduction-band bottom. (−1/−2) isn't settled, and came out 6.69 eV above the valence-band top and 0.44 eV below the conduction-band bottom.", "Counting from the valence-band top, the study from r²SCAN's energies, in HSE06's gap of 5.6 eV, has (+2/+1) at 3.18 eV; (+1/0) at 3.78 eV; (0/−1) at 5.18 eV. That puts (+2/+1) 2.41 eV, (+1/0) 1.81 eV and (0/−1) 0.41 eV below HSE06's conduction-band bottom.", "At a charge of +2, its 2 nearest Ta (at first 2.15 Å away) move about 0.1 Å outwards. At a charge of +1, with one unpaired electron and 63% of the atoms' spin on two Ta and two O, its 2 nearest Ta (at first 2.15 Å away) move by under 0.05 Å on average. At a charge of 0, its 2 nearest Ta (at first 2.15 Å away) move about 0.05 Å inwards. At a charge of −1, with one unpaired electron and 71% of the atoms' spin on two Ta and two Ba, its 2 nearest Ta (at first 2.15 Å away) move about 0.05 Å inwards. At a charge of −2, its 2 nearest Ta (at first 2.15 Å away) move about 0.05 Å inwards.", "It didn't settle on every site, so a lower one may have been missed.", "In the study in r²SCAN, the last electron at a charge of −1 is bound hardly more deeply, if at all, than one that traps itself in the perfect crystal, which gains 0.61 eV with its self-interaction avoided. So it may belong or pass to the host, and that charge may not be stable.", "The remaining notes are on the crystal's structure and ground state.", "The crystal's relaxation began in space group P2_1/c with 60 atoms in the primitive cell, and ended within 0.03 Å of the higher symmetry of space group P6_3/m."]}, "run_times": {"this_property": ["Our DFT code, r²SCAN DFPT permittivity and Born charges with their ground state (30 atoms, 32 k-points, further k-points of its own for the field's response): 20 s on 16 vCPUs (AMD EPYC).", "Our DFT code, RPA@r²SCAN dielectric matrix at one q-point with its ground state (30 atoms, 4 k-points, 2,218 empty bands, 100 eV screening cutoff): 2.2 min on 16 vCPUs (AMD EPYC).", "Our DFT code, DD-RSH-CAM single point (30 atoms, 18 k-points): 2.3 min on 16 vCPUs (AMD EPYC).", "Our DFT code, DD-RSH-CAM's screened stand-in single point with band energies (30 atoms, 18 k-points, bands at 1 k-point): 3.5 min on 16 vCPUs (Intel Xeon).", "Our DFT code, HSE06 single point with band energies (30 atoms, 18 k-points, bands at 1 k-point): 2.2 min on 16 vCPUs (AMD EPYC).", "Our DFT code, r²SCAN single point with band energies (30 atoms, 50 k-points, bands at 4 k-points): 20 s on 4 vCPUs (AMD EPYC).", "Our DFT code, r²SCAN DFPT Γ-point phonons, permittivity and Born charges with their ground state (30 atoms, 32 k-points, further k-points of its own for the field's response): 2.1 min on 16 vCPUs (AMD EPYC).", "pydefect, finite-size charge corrections, 18 runs: 2 to 3 s each on 4 vCPUs, summing to 42 s.", "Its runs, timed or not, include those on the perfect crystal, and the semilocal search for the defect's structures."]}}